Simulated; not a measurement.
{"material": "amorphous Si₄₁Na₃₂Al₂₇ oxide", "nominal_atomic_percent": {"Al": 11.32, "Na": 13.42, "O": 58.07, "Si": 17.19}, "how_its_cells_were_made": "The learned potential PET-MAD-S 1.6 cooled 6 melts of about 99 atoms (starting temperature 4100 to 4400 K) at 90 to 96 K/ps, with its pressure corrected to DFT's, to 45% of their starting temperature, and then to 300 K in a few ps. VASP, in r²SCAN+rVV10 without spin, then relaxed each glass's atoms and volume at 0 K. Springs kept the hot anions from pairing. So fast a quench leaves more disorder than a real glass has, and the composition may really crystallise or unmix.", "cell": "Number 5 of 6. One cell's values scatter about the glass's.", "atoms_in_the_cell": {"Al": 11, "Na": 13, "O": 57, "Si": 17}, "structure": {"method": "A learned potential's quench, last relaxed in r²SCAN+rVV10 by our DFT code.", "cubic_cell_side_angstrom": 11.272, "positions_angstrom": {"Al": [[7.58, 10.77, 4.35], [1.51, 3.03, 6.62], [11.02, 3.04, 4.13], [6.97, 1.39, 2.03], [2.72, 2.3, 3.76], [9.57, 3.87, 6.64], [9.96, 5.99, 4.36], [4.14, 4.54, 1.82], [0.16, 2.73, 0.77], [8.61, 6.85, 7.89], [3.86, 5.29, 7.12]], "Na": [[10.01, 0.79, 2.51], [9.86, 9.29, 5.97], [8.11, 8.62, 1.83], [0.02, 3.94, 9.22], [7.16, 1.56, 8.3], [2.09, 5.43, 3.86], [2.74, 8.3, 6.1], [4.59, 7.12, 10.99], [0.35, 9.22, 9.05], [5.09, 9.38, 3.81], [3.38, 10.07, 9.08], [7.28, 4.37, 2.88], [3.97, 2.28, 8.09]], "O": [[9.95, 5.61, 7.49], [1.91, 10.02, 1.01], [7.32, 3.02, 10.43], [6.01, 5.28, 10.3], [5.83, 7.34, 4.66], [3.3, 0.83, 0.25], [6.24, 2.18, 3.43], [11.21, 3.44, 7.09], [10.01, 4.31, 4.87], [10.28, 1.56, 4.68], [7.89, 4.46, 6.7], [0.63, 1.01, 0.75], [5.65, 3.91, 1.19], [3.05, 3.49, 2.61], [7.68, 9.01, 4.25], [3.97, 1.77, 4.82], [10.85, 0.14, 6.92], [6.0, 4.73, 4.85], [10.89, 8.34, 1.29], [11.13, 2.99, 2.43], [3.73, 6.01, 5.47], [1.21, 6.96, 7.56], [1.82, 5.5, 9.57], [7.76, 7.51, 6.51], [1.47, 0.2, 5.18], [8.22, 2.57, 1.57], [5.96, 11.27, 4.85], [5.37, 4.5, 7.4], [6.87, 7.33, 0.5], [3.27, 5.39, 0.54], [8.32, 6.5, 4.09], [0.56, 10.01, 3.19], [3.7, 6.71, 8.14], [5.88, 0.96, 0.73], [10.89, 7.02, 5.46], [4.95, 0.37, 9.46], [9.0, 2.14, 6.96], [8.09, 6.62, 9.47], [8.65, 11.11, 5.66], [10.07, 8.01, 7.83], [1.78, 10.02, 7.44], [6.2, 2.39, 6.08], [10.83, 6.05, 2.87], [4.72, 2.77, 10.32], [8.31, 5.04, 0.39], [1.64, 7.59, 2.29], [1.43, 3.04, 4.78], [2.72, 4.05, 7.22], [4.52, 5.82, 2.96], [7.85, 11.27, 2.7], [1.91, 1.46, 7.35], [1.43, 3.51, 11.15], [0.6, 5.88, 0.48], [2.24, 8.16, 9.82], [2.32, 0.66, 2.81], [10.02, 3.05, 11.0], [2.99, 9.53, 4.11]], "Si": [[7.43, 7.56, 4.94], [1.93, 10.65, 3.92], [0.27, 6.83, 1.7], [5.88, 3.76, 10.87], [7.36, 6.16, 10.83], [8.54, 3.41, 0.22], [2.05, 0.39, 1.13], [4.78, 1.15, 10.83], [5.57, 1.58, 4.77], [9.7, 1.0, 6.08], [6.41, 4.02, 6.29], [1.24, 0.1, 6.81], [1.87, 5.04, 11.12], [2.26, 6.91, 8.86], [0.99, 9.06, 1.94], [10.96, 6.86, 7.08], [4.99, 5.95, 4.47]]}}, "density": {"method": "The volume that VASP's r²SCAN+rVV10 gave after the learned potential's quench.", "known_error": "It was 4% from the measured density (root mean square) in 45 oxide glasses and dense films.", "g_per_cm3": 2.3}, "thermal_conductivity": {"method": "Calculated by the harmonic theory of Allen and Feldman, in r²SCAN+rVV10 without spin, by our plane-wave PAW DFT code. That relaxed the cell's atoms again at its volume, to 0.003 eV/Å, and found its force constants by perturbation theory, at 500 eV and Γ. They were interpolated to 4×4×4 wavevectors, with the long-ranged forces of the Born charges. A mode's diffusivity sums its couplings to the others by the heat flux, and we gave that sum's delta function a Gaussian's standard deviation of 1.3 meV, which is four spacings of the lower half of the modes. The modes have Bose–Einstein statistics, and the structure is frozen at every temperature. Anharmonicity, the long free paths of sound waves, any electrons' heat and a film's interfaces are left out.", "known_error": "It usually reads low, and it failed its check on films. For about 55 bulk oxide glasses at room temperature, it gave a median 0.8 of the measured value, and 0.65 to 1.1 for eight in ten. About a quarter of those were measured as diffusivities, which we multiplied by our own heat capacities. For 19 oxide and nitride films the median was 0.8 too, but that range was 0.5 to 1.6, and it predicted the changes between one laboratory's films no better than assuming none. In–Zn and In–Ga–Zn oxides read 0.45 to 0.75, and no oxide of Hf or Zr could be checked. Other temperatures are nearly unchecked, and the cold values can be much lower still, as Si₃N₄'s was at 100 K.", "at_300_k_w_per_m_k": 0.759, "along_x_y_and_z_at_300_k_w_per_m_k": [0.845, 0.754, 0.679], "by_temperature_w_per_m_k": {"100 K": 0.413, "150 K": 0.553, "200 K": 0.647, "250 K": 0.712, "300 K": 0.759, "400 K": 0.823, "500 K": 0.862, "600 K": 0.887}}, "dielectric_response": {"method": "Perturbation theory in r²SCAN+rVV10 by our DFT code, on a shifted 2×2×2 mesh, with the ions' part from the harmonic modes at Γ. One soft mode can dominate that part in a cell.", "known_error": "These weren't themselves checked against measurements. In 356 oxide cells both constants were a median 2% above those of a method in VASP, whose static constant erred by about 25% against measured oxides. That one was 1.6 to 1.8 times too high for five of nine films with much La or Zr, and only 0.4 to 0.6 of the four highest measured constants, those of Nb₂O₅, SrTa₂O₆, LaLuO₃ and a bismuth borate.", "electronic_dielectric_constant": 2.2, "static_dielectric_constant": 6.24, "mean_born_charges_e": {"Al": 2.53, "Na": 1.08, "O": -1.6, "Si": 2.9}}, "run_times": ["r²SCAN+rVV10 relaxation, perturbation theory with a field and Allen–Feldman sums in our DFT code (98 atoms): 391 s on 16 vCPUs (AMD EPYC)."]}